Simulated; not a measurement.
{"formula": "Na2Ba3Cr4F20", "space_group": "P2_1/c", "property": "band gap", "method": {"name": "HSE06, without phonons or spin–orbit coupling", "program": "dft", "known_error": "In our tests on 44 magnetic insulators of 3d metals, HSE06 missed the measured gap, mostly an edge of absorption, by 0.7 eV on average, and was usually too wide."}, "notes": ["Excitations within a partly filled d shell can absorb light far below this gap.", "The remaining notes are on the crystal's structure and ground state.", "r²SCAN+U can choose the wrong magnetic order, or give one to a crystal that really has none."], "caution": "The crystal's structure or ground state is in some doubt; see the notes after the results.", "structure": {"cell": {"a": 5.408, "b": 20.694, "c": 9.007, "beta": 126.14}, "sites": [["Na", "4e", 0.2006, 0.0904, 0.7229], ["Ba", "2a", 0, 0, 0], ["Ba", "4e", 0.0282, 0.223, 0.0036], ["Cr", "4e", 0.3122, 0.6034, 0.2897], ["Cr", "4e", 0.5011, 0.6382, 0.9702], ["F", "4e", 0.1022, 0.0981, 0.4355], ["F", "4e", 0.1167, 0.6781, 0.8615], ["F", "4e", 0.1681, 0.6117, 0.4352], ["F", "4e", 0.2795, 0.1076, -0.0052], ["F", "4e", 0.3018, 0.5671, 0.8094], ["F", "4e", 0.2994, 0.2104, 0.3707], ["F", "4e", 0.3174, 0.512, 0.3139], ["F", "4e", 0.3314, 0.6942, 0.2742], ["F", "4e", 0.4622, 0.1782, 0.7054], ["F", "4e", 0.4814, 0.592, 0.1515]], "relaxed_in": "r²SCAN+U (U = 1 eV on Cr)", "starting_structure": "a measured one from the Crystallography Open Database"}, "values": {"band_gap_eV": 5.48, "gap_type": "direct", "valence_top_at": "Γ", "conduction_bottom_at": "Γ", "least_direct_gap_eV": 5.48, "sizes_of_the_largest_moments_within_atomic_spheres_μB": {"Cr": 2.41}}, "ground_state": {"method": "r²SCAN+U", "program": "dft", "energy_above_hull_meV_per_atom": 0, "band_gap_eV": 3.7, "magnetic_order": "ferromagnetic", "kind_of_order_is_decided_in_this_method": false}, "notes_on_the_results": {"notes": ["Both edges belong to the majority spin.", "The remaining notes are on the crystal's structure and ground state.", "The magnetic order is undecided, since the lowest states are too close to rank with confidence."]}, "run_times": {"this_property": ["HSE06 single point with band energies (58 atoms, 8 k-points, bands at 4 k-points, spin-polarised): 95 s on 32 vCPUs (AMD EPYC)."]}}